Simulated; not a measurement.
{"formula": "SrCu9Al4", "space_group": "I4/mcm", "property": "optical response and colour of a metal", "method": {"name": "r²SCAN", "program": "dft", "known_error": "In our tests on 21 metals, its reflectance near 633 nm missed the measured one by 4 percentage points in the median, but by 19 to 28 in copper, TiN and AuAl₂, and in an earlier test by 38 in VN."}, "notes": ["The spectrum is that of independent particles, without local fields or spin–orbit coupling. The free electrons' damping isn't calculated, but taken as 0.1 eV. The transitions between bands are smeared by 0.1 eV, and their lifetimes, which would smooth peaks and dips, are left out.", "A reflectance is a flat surface's at normal incidence, and the colour is that of its mirror reflection in daylight. They and ε are means over polarisations. The film is free-standing and has that mean ε, and the sunlight is AM1.5G. The sphere is far smaller than the wavelength, and a value for a range is a mean over photon energy.", "r²SCAN puts the filled d bands of Cu too high, so any transitions from them begin too low, in a true metal by some tenths of an eV.", "The lowest plasmon is taken as the first energy at which ε₁ rises through zero with an ε₂ under 2, or under 5 if that zero is sharp. The strongest peak of energy loss can lie far higher. Over 8 eV ε₁ often grazes zero, so the plasmon can be many eV wide, and another zero could have counted. Its energy hasn't been tested against measurement."], "structure": {"cell": {"a": 8.305, "c": 11.7}, "sites": [["Sr", "4a", 0, 0, 0.25], ["Cu", "4d", 0, 0.5, 0], ["Cu", "16k", 0.0603, 0.2054, 0], ["Cu", "16l", 0.1138, 0.6138, 0.3217], ["Al", "16l", 0.1814, 0.6814, 0.1195]], "relaxed_in": "r²SCAN", "starting_structure": "a calculated one from the Alexandria database"}, "values": {"unscreened_plasma_energy_of_free_electrons_eV": 4.45, "least_unscreened_plasma_energy_over_polarisations_eV": 4.0, "polarisation_of_plasmon_and_onset": "along c", "lowest_plasmon_eV": 13.47, "interband_onset_eV": null, "reflectance_percent": {"450 nm": 53, "550 nm": 58, "633 nm": 68, "650 nm": 69}, "permittivity_at_633_nm": {"ε1": -10, "ε2": 11}, "interband_ε2": {"0.5 eV": 136, "0.75 eV": 72, "1 eV": 39, "1.25 eV": 22, "1.5 eV": 13, "2 eV": 11, "3 eV": 9.7, "5 eV": 5.1}, "plasmonic_quality_−ε1/ε2_at_633_nm": 0.91, "colour_CIELAB": {"L*": 82, "a*": 4, "b*": 6, "C*": 7}, "sunlight_absorbed_by_an_opaque_piece_percent": 28, "daylight_through_a_10_nm_film_percent": 35, "width_of_hyperbolic_range_eV": 0.0, "absorption_of_a_small_sphere_in_water_um2_per_um3": {"400 to 700 nm": 23, "700 to 1350 nm": 3.2}, "mean_interband_ε2_from_800_to_2500_nm": 49}, "ground_state": {"method": "r²SCAN", "program": "dft", "energy_above_hull_meV_per_atom": 0, "magnetic_order": "none"}, "notes_on_the_results": {"notes": ["The free electrons' plasma energy is 4.45 eV (4.0 across c and 5.2 along c). The plasmon is given for light polarised along c, where the crystal conducts best. With the transitions between bands, the lowest plasmon lies at 13.47 eV, where that polarisation's ε₁ rises through zero and ε₂, with the free electrons' part, is 0.98.", "For light polarised along c, the ε₂ of the transitions between bands is already over 1 at 0.3 eV, the lowest energy that is looked at, so no onset is given. A clear window, in which it stays under 1 just above the plasmon, is looked for only where the plasmon lies under 5 eV.", "At 633 nm, depending on the polarisation, it reflects 67% across c and 70% along c, a contrast of 2 points by the unrounded values.", "The absorption of a small sphere of it in water has no strong, clear peak between 0.5 and 5 eV, but rises to 101 μm² per μm³ by 5 eV. The sphere's plasmon needs ε₁ near −3.5 and a small ε₂."]}, "run_times": {"this_property": ["r²SCAN single point with independent-particle optics (28 atoms, 144 k-points, 72-point k-mesh for the optics, 329 bands, k·p interpolation between the k-points): 86 s on 16 vCPUs (Intel Xeon)."]}}